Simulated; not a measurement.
{"material": "GaN with Zn on 12.5% of the cation sites and Hf on 12.5% of the cation sites, stress-free", "wanted": "its permittivity, stiffness and piezoelectric constants", "series": ["GaN with 6 X on cation sites and 6 Hf on cation sites, in a cell of 48 formula units, stress-free: the element X changes", "GaN with 6 Zn on cation sites and 6 X on cation sites, in a cell of 48 formula units, stress-free: the element X changes", "GaN with n Zn on cation sites and n Hf on cation sites, in a cell of 48 formula units, stress-free: the number n changes"], "method": "Plane-wave PAW DFT in our DFT code, at 0 K, in a neutral periodic cell of 48 formula units, Ga36Zn6Hf6N48, with a smooth cutoff centred at 570 eV (510 in HSE06). Structures were searched with the learned potential PET-MAD, and relaxed on the forces of r²SCAN+rVV10. The cations are in one fixed quasi-random arrangement. The cell's a and c are relaxed, and it keeps its hexagonal shape. Values in r²SCAN, PBEsol, LDA and HSE06 are each relaxed again in that functional, on its own lattice. Gaps are between the last filled and the first empty level on four k-points that include Γ, after a search for lower electronic states. Optical permittivities and Born charges are by perturbation theory, on k-points that our DFT code refines. The ions' harmonic response, the stiffness and the Berry phases are by finite differences on a shifted 2×2×2 k-mesh, and in HSE06 on those four points.", "definitions": "Permittivities are relative and at fixed strain, stiffnesses are at fixed field, and piezoelectric constants are the proper ones. All are those of one domain, with no part from moving walls, hopping defects or a change of phase. Axis 3 is c, from a cation to the anion that it bonds along c, and the tensors are averaged about it. d33f = e33/C33 and e31f = e31 − e33·C13/C33 are a clamped film's, kt² = e33²/(e33² + ε₀·ε33·C33), and the sound speed is the longitudinal one at open circuit. The effective polar frequency is that at which one vibration with all the Born charges' strength would give the ions' part of the permittivity. The shifts are means along axis 3, for a field or a strain along it, and linearity is tested only there. Coordinations are Hoppe's effective ones.", "known_errors": ["Mean errors of r²SCAN+rVV10 against measurements at room temperature, with marks that were set beforehand: undoped wurtzites' stiffness, 5% on 15 values (mark 10%); undoped wurtzites' piezoelectric constants, 17% on 6 values (mark 20%); undoped wurtzites' static permittivity, 8% on 5 values (mark 15%); d33 in wurtzite alloys other than AlScN, 57% on 4 values (mark 30%), which misses; their gain in d33, 37% on 6 changes with doping (mark 50%); wurtzites' optical permittivity, 12% on 11 values (mark 10%) and 37% on 5 changes with doping (mark 50%), which misses.", "For GaN alone, the sizes were off by these amounts: static permittivity +0 to +1% (2 values); stiffness −2 to +5% (5 values); optical permittivity +1% (1 value).", "Most alloys' measured values are films' or resonators', and laboratories differ by up to about half, so that error may not all be the method's. Strained films, GaN's piezoelectric constants and hosts other than AlN, GaN and ZnO weren't checked against measurements.", "Against denser k-meshes, in three alloys, the semilocal permittivities, stiffnesses and e33 moved by 0.2% at most, and the shears' e by under 2%.", "In 8 polar cells VASP, along our DFT code's patterns of shifts, differed on average by 12.6% in the ions' part of ε33, 1.2% in e33 and 0.3% in C33.", "In 12 nitride alloys, the standard deviation between two or three quasi-random arrangements was 0 to 8% in e33, 1 to 12% in d33f and 0 to 5% in ε33."], "phases": {"wurtzite": {"static_permittivity_33": {"r²SCAN+rVV10": 13.1, "r²SCAN": 13.17, "PBEsol": 13.99, "LDA": 13.48, "HSE06": 13.07}, "static_permittivity_11": {"r²SCAN+rVV10": 10.44, "r²SCAN": 10.52, "PBEsol": 11.11, "LDA": 10.72, "HSE06": 10.12}, "optical_permittivity_33": {"r²SCAN+rVV10": 6.04, "r²SCAN": 6.02, "PBEsol": 6.66, "LDA": 6.48, "HSE06": 5.6}, "optical_permittivity_11": {"r²SCAN+rVV10": 5.79, "r²SCAN": 5.77, "PBEsol": 6.35, "LDA": 6.19, "HSE06": 5.39}, "e33_C_per_m2": {"r²SCAN+rVV10": 1.47, "r²SCAN": 1.35, "PBEsol": 1.44, "LDA": 1.56, "HSE06": 1.42}, "e31_C_per_m2": {"r²SCAN+rVV10": -0.57, "r²SCAN": -0.52, "PBEsol": -0.56, "LDA": -0.6, "HSE06": -0.55}, "e15_C_per_m2": {"r²SCAN+rVV10": -0.28, "r²SCAN": -0.25, "PBEsol": -0.26, "LDA": -0.29, "HSE06": -0.25}, "d33_pm_per_V": {"r²SCAN+rVV10": 7.5, "r²SCAN": 6.8, "PBEsol": 7.8, "LDA": 8.1, "HSE06": 7.2}, "d31_pm_per_V": {"r²SCAN+rVV10": -3.2, "r²SCAN": -2.9, "PBEsol": -3.3, "LDA": -3.4, "HSE06": -3.0}, "d15_pm_per_V": {"r²SCAN+rVV10": -3.4, "r²SCAN": -3.0, "PBEsol": -3.4, "LDA": -3.6, "HSE06": -2.9}, "d33f_pm_per_V": {"r²SCAN+rVV10": 5.04, "r²SCAN": 4.64, "PBEsol": 5.19, "LDA": 5.3, "HSE06": 4.93}, "e31f_C_per_m2": {"r²SCAN+rVV10": -1.15, "r²SCAN": -1.04, "PBEsol": -1.13, "LDA": -1.24, "HSE06": -1.09}, "thickness_coupling_kt2_percent": {"r²SCAN+rVV10": 6.0, "r²SCAN": 5.1, "PBEsol": 5.7, "LDA": 6.5, "HSE06": 5.7}, "C33_GPa": {"r²SCAN+rVV10": 292, "r²SCAN": 292, "PBEsol": 277, "LDA": 294, "HSE06": 289}, "C11_GPa": {"r²SCAN+rVV10": 313, "r²SCAN": 311, "PBEsol": 297, "LDA": 316, "HSE06": 315}, "C12_GPa": {"r²SCAN+rVV10": 139, "r²SCAN": 134, "PBEsol": 131, "LDA": 142, "HSE06": 135}, "C13_GPa": {"r²SCAN+rVV10": 115, "r²SCAN": 111, "PBEsol": 110, "LDA": 120, "HSE06": 111}, "C44_GPa": {"r²SCAN+rVV10": 82, "r²SCAN": 82, "PBEsol": 76, "LDA": 80, "HSE06": 85}, "sound_speed_along_c_km_per_s": {"r²SCAN+rVV10": 6.77, "r²SCAN": 6.75, "PBEsol": 6.59, "LDA": 6.72, "HSE06": 6.74}, "gap_eV": {"r²SCAN+rVV10": 1.67, "r²SCAN": 1.67, "PBEsol": 1.25, "LDA": 1.43, "HSE06": 2.54}, "lattice_constants_A": {"r²SCAN+rVV10": [3.242, 5.198], "r²SCAN": [3.249, 5.212], "PBEsol": [3.245, 5.206], "LDA": [3.214, 5.159], "HSE06": [3.253, 5.206]}, "what_explains_them_in_r²SCAN+rVV10": {"c_over_a": 1.604, "mean_u": 0.3812, "least_and_most_buckling_of_a_column_A": [0.46, 0.69], "volume_per_cation_site_A3": 23.66, "density_g_per_cm3": 6.794, "by_element": {"Ga": {"coordination": 3.9, "bond_A": 1.95, "bader_charge_e": 1.66, "born_charge_11_33_e": [2.69, 2.82], "shift_against_N_pm_per_MV_per_cm": 0.28, "shift_against_N_pm_per_percent_of_strain": 0.83}, "Hf": {"coordination": 4.0, "bond_A": 2.04, "bader_charge_e": 2.33, "born_charge_11_33_e": [3.51, 4.11], "shift_against_N_pm_per_MV_per_cm": 0.49, "shift_against_N_pm_per_percent_of_strain": 2.97}, "Zn": {"coordination": 3.9, "bond_A": 2.03, "bader_charge_e": 1.11, "born_charge_11_33_e": [1.92, 2.04], "shift_against_N_pm_per_MV_per_cm": 0.34, "shift_against_N_pm_per_percent_of_strain": 0.99}, "N": {"coordination": 3.9, "bond_A": 1.97, "bader_charge_e": -1.67, "born_charge_11_33_e": [-2.7, -2.88]}}, "largest_shear_stress_that_the_held_shape_leaves_GPa": 0.4, "effective_polar_frequency_11_33_per_cm": [527, 456], "ions'_part_of_the_permittivity_33": {"linear": 7.07, "between fields of ±1 MV/cm": 7.07}, "with_the_ions_clamped": {"e33_C_per_m2": -0.89, "C33_GPa": 416}, "ions'_part_of_e33_C_per_m2": {"linear": 2.36, "between strains of ±0.5%": 2.36}}}}, "changes": {"from": "GaN, stress-free", "the wurtzite phase's static permittivity along c": {"r²SCAN+rVV10": 2.56, "r²SCAN": 2.54, "PBEsol": 2.8, "LDA": 2.78, "HSE06": 2.79, "methods_agree_on_the_sign": "yes"}, "the wurtzite phase's e33, in C/m²": {"r²SCAN+rVV10": 0.68, "r²SCAN": 0.62, "PBEsol": 0.69, "LDA": 0.75, "HSE06": 0.65, "methods_agree_on_the_sign": "yes"}, "the wurtzite phase's d33 with its plane clamped, in pm/V": {"r²SCAN+rVV10": 3.08, "r²SCAN": 2.82, "PBEsol": 3.23, "LDA": 3.32, "HSE06": 3.01, "methods_agree_on_the_sign": "yes"}, "the wurtzite phase's thickness coupling kt², in %": {"r²SCAN+rVV10": 4.4, "r²SCAN": 3.7, "PBEsol": 4.2, "LDA": 4.8, "HSE06": 4.1, "methods_agree_on_the_sign": "yes"}, "the wurtzite phase's C33, in GPa": {"r²SCAN+rVV10": -112, "r²SCAN": -107, "PBEsol": -105, "LDA": -115, "HSE06": -112, "methods_agree_on_the_sign": "yes"}}, "r²SCAN+rVV10_structure_of_the_wurtzite_phase": {"cell_A": [[9.725, 0.0, 0.0], [0.0, 11.23, 0.0], [0.0, 0.0, 10.397]], "fractional_positions": {"Ga": "0.9968 0.0039 0.9979; 0.1633 0.2476 0.9995; 0.0023 0.1625 0.2519; 0.1657 0.4096 0.2509; 0.9994 0.9995 0.5019; 0.1654 0.2444 0.5047; 0.0013 0.1673 0.7490; 0.1644 0.4124 0.7518; 0.9999 0.4977 0.9957; 0.0008 0.6712 0.2560; 0.1653 0.9261 0.2554; 0.9982 0.4998 0.5064; 0.1619 0.7584 0.5101; 0.9946 0.6652 0.7450; 0.1680 0.9248 0.7461; 0.3305 0.1649 0.2547; 0.5000 0.4063 0.2538; 0.5017 0.2422 0.5085; 0.3326 0.4952 0.9976; 0.5048 0.7566 0.9899; 0.4995 0.9287 0.2543; 0.5023 0.7593 0.5084; 0.4974 0.9186 0.7510; 0.8342 0.2440 0.9946; 0.6671 0.1588 0.2546; 0.6675 0.9974 0.5019; 0.8342 0.2446 0.5050; 0.6689 0.1627 0.7451; 0.8324 0.4145 0.7512; 0.6657 0.5019 0.9907; 0.8329 0.7545 0.9943; 0.8354 0.9238 0.2516; 0.6711 0.4987 0.5103; 0.8357 0.7539 0.5047; 0.6676 0.6684 0.7488; 0.8343 0.9188 0.7511", "Hf": "0.1609 0.7553 0.9832; 0.5007 0.2455 0.9911; 0.3300 0.6703 0.2386; 0.3336 0.4982 0.5025; 0.8363 0.4121 0.2459; 0.6695 0.6722 0.2485", "Zn": "0.3354 0.0009 0.9992; 0.3338 0.0017 0.5023; 0.3321 0.1626 0.7470; 0.5014 0.4139 0.7479; 0.3354 0.6682 0.7502; 0.6676 0.9945 0.9987", "N": "0.0000 0.0019 0.1878; 0.1631 0.2488 0.1898; 0.9987 0.1655 0.4387; 0.1576 0.4144 0.4382; 0.9979 0.0030 0.6882; 0.1589 0.2526 0.6883; 0.9991 0.1684 0.9383; 0.1647 0.4166 0.9421; 0.0078 0.5055 0.1881; 0.1560 0.7581 0.1851; 0.9999 0.6653 0.4427; 0.1578 0.9147 0.4390; 0.9981 0.4989 0.6923; 0.1582 0.7529 0.6979; 0.9885 0.6593 0.9353; 0.1587 0.9260 0.9345; 0.3314 0.0015 0.1974; 0.5028 0.2451 0.1931; 0.3330 0.1771 0.4388; 0.5116 0.4136 0.4404; 0.3338 0.9931 0.6911; 0.5077 0.2455 0.6912; 0.3238 0.1713 0.9435; 0.5001 0.4229 0.9466; 0.3343 0.4904 0.1961; 0.5015 0.7604 0.1859; 0.3316 0.6750 0.4379; 0.5079 0.9148 0.4380; 0.3247 0.4973 0.6922; 0.5062 0.7505 0.6911; 0.3391 0.6632 0.9621; 0.4998 0.9134 0.9353; 0.6685 0.9988 0.1947; 0.8336 0.2406 0.1870; 0.6695 0.1650 0.4412; 0.8345 0.4149 0.4421; 0.6694 0.9975 0.6881; 0.8349 0.2505 0.6904; 0.6766 0.1647 0.9320; 0.8326 0.4146 0.9454; 0.6608 0.4979 0.1869; 0.8426 0.7554 0.1870; 0.6688 0.6653 0.4437; 0.8348 0.9157 0.4394; 0.6748 0.5041 0.6933; 0.8330 0.7518 0.6900; 0.6694 0.6675 0.9428; 0.8416 0.9139 0.9369"}}, "run_times": ["one phase's search with PET-MAD, and its r²SCAN+rVV10 relaxations in our DFT code, 2 runs (96 atoms): 160 to 228 s each on 8 vCPUs (AMD EPYC).", "r²SCAN+rVV10 relaxations and responses to fields and strains, for 1 phase, in our DFT code (96 atoms): 126 s on one H200.", "the phases relaxed again in r²SCAN, in our DFT code, with steps from PET-MAD (96 atoms): 103 s on 8 vCPUs (AMD EPYC).", "r²SCAN relaxations and responses to fields and strains, for 1 phase, in our DFT code (96 atoms): 88 s on one H200.", "the phases relaxed again in PBEsol, in our DFT code, with steps from PET-MAD (96 atoms): 55 s on 8 vCPUs (AMD EPYC).", "PBEsol relaxations and responses to fields and strains, for 1 phase, in our DFT code (96 atoms): 95 s on one H200.", "the phases relaxed again in LDA, in our DFT code, with steps from PET-MAD (96 atoms): 65 s on 8 vCPUs (AMD EPYC).", "LDA relaxations and responses to fields and strains, for 1 phase, in our DFT code (96 atoms): 69 s on one H200.", "HSE06 relaxations and responses to fields and strains, for 1 phase, in our DFT code (96 atoms): 229 s on one H200."]}